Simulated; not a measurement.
{"formula": "Ca2FeCrO5", "space_group": "Pnma", "property": "electric field gradients and quadrupole couplings", "method": {"name": "r²SCAN+U (U = 2.5 eV on Fe and 1 eV on Cr)", "program": "dft", "known_error": "In our tests on 74 crystals, none a known magnet or with a U, 83 quadrupole couplings lay typically 10% from the measured ones, but small ones can be far off, and in four salts with nearly degenerate d orbitals Fe's Mössbauer splittings were mostly 1.6 to 3 times too large."}, "notes": ["The gradients are for atoms at rest. Vzz is the tensor's principal value of largest size. A coupling is the size of eQVzz/h, for the isotope's tabulated quadrupole moment Q (Stone, IAEA, INDC(NDS)-0833, 2021). A site's number counts its element's sites in the structure's order.", "The gradients are those of the magnetic state, whose order, uneven filling of the orbitals or slight distortion can give a site a gradient or an asymmetry that the structure's symmetry forbids. Where it makes a site's atoms differ, the largest is given. An NQR line leaves out the hyperfine field of that order, which would split it.", "The remaining notes are on the crystal's structure and ground state.", "In our tests on oxides, the gap in r²SCAN with a U missed measured ones by 0.5 eV on average, and was about as often too wide as too narrow.", "r²SCAN+U can choose the wrong magnetic order, or give one to a crystal that really has none."], "values": {"sites": {"Ca": {"Vzz_1e21_V_per_m2": 2.79, "asymmetry": 0.51, "isotope": "43Ca", "quadrupole_coupling_size_MHz": 2.75, "highest_NQR_line_MHz": 0.574}, "Fe": {"Vzz_1e21_V_per_m2": -7.49, "asymmetry": 0.1}, "Cr": {"Vzz_1e21_V_per_m2": 4.46, "asymmetry": 0.23, "isotope": "53Cr", "quadrupole_coupling_size_MHz": 16.2, "highest_NQR_line_MHz": 8.17}, "O1": {"Vzz_1e21_V_per_m2": 4.42, "asymmetry": 0.76, "Vzz_axis": "at 30° to its shortest bond (to Fe)", "isotope": "17O", "quadrupole_coupling_size_MHz": 2.74, "highest_NQR_line_MHz": 0.753}, "O2": {"Vzz_1e21_V_per_m2": 4.4, "asymmetry": 0.37, "Vzz_axis": "along b", "isotope": "17O", "quadrupole_coupling_size_MHz": 2.73, "highest_NQR_line_MHz": 0.797}, "O3": {"Vzz_1e21_V_per_m2": 5.56, "asymmetry": 0.07, "Vzz_axis": "towards a neighbouring Cr", "isotope": "17O", "quadrupole_coupling_size_MHz": 3.44, "highest_NQR_line_MHz": 1.03}}}, "structure": {"cell": {"a": 5.4, "b": 14.52, "c": 5.593}, "sites": [["Ca", "8d", 0.02, 0.106, 0.4758], ["Fe", "4c", 0.0554, 0.25, 0.9329], ["Cr", "4a", 0, 0, 0], ["O", "4c", 0.4053, 0.25, 0.8761], ["O", "8d", 0.0237, 0.6377, 0.9283], ["O", "8d", 0.238, 0.517, 0.2618]], "relaxed_in": "r²SCAN+U (U = 2.5 eV on Fe and 1 eV on Cr)", "starting_structure": "a calculated one from the Materials Project"}, "ground_state": {"method": "r²SCAN+U", "program": "dft", "energy_above_hull_meV_per_atom": 10, "magnetic_order": "antiferromagnetic"}, "notes_on_the_results": {"notes": ["By Löwdin's projections, O1's p orbital along the axis of Vzz holds 1.66 electrons, and the two across it 1.75 each on average; O2's p orbital along the axis of Vzz holds 1.64 electrons, and the two across it 1.74 each on average; O3's p orbital along the axis of Vzz holds 1.60 electrons, and the two across it 1.74 each on average. These counts move charge from anions to cations, so they compare only between sites with like neighbours, and to about 0.03 electron. In our tests an imbalance of under 0.2 electron followed the gradient poorly."]}, "run_times": {"this_property": ["r²SCAN+U single point with electric field gradients (36 atoms, 100 k-points, spin-polarised): 62 s on 16 vCPUs (AMD EPYC).", "r²SCAN+U single point (36 atoms, 100 k-points, spin-polarised): 1.7 min on 16 vCPUs (AMD EPYC).", "Together these used 43 vCPU-minutes."]}}